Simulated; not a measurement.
{"formula": "Y4Rh2Pt", "space_group": "R-3m", "property": "optical response and colour of a metal", "method": {"name": "r²SCAN", "program": "dft", "known_error": "In our tests on 21 metals, its reflectance near 633 nm missed the measured one by 4 percentage points in the median, but by 19 to 28 in copper, TiN and AuAl₂, and in an earlier test by 38 in VN."}, "notes": ["The spectrum is that of independent particles, without local fields or spin–orbit coupling. The free electrons' damping isn't calculated, but taken as 0.1 eV. The transitions between bands are smeared by 0.1 eV, and their lifetimes, which would smooth peaks and dips, are left out.", "A reflectance is a flat surface's at normal incidence, and the colour is that of its mirror reflection in daylight. They and ε are means over polarisations. The film is free-standing and has that mean ε, and the sunlight is AM1.5G. The sphere is far smaller than the wavelength, and a value for a range is a mean over photon energy.", "The lowest plasmon is taken as the first energy at which ε₁ rises through zero with an ε₂ under 2, or under 5 if that zero is sharp. The strongest peak of energy loss can lie far higher. Over 8 eV ε₁ often grazes zero, so the plasmon can be many eV wide, and another zero could have counted. Its energy hasn't been tested against measurement."], "structure": {"cell": {"a": 4.819, "c": 23.831}, "sites": [["Y", "6c", 0, 0, 0.1259], ["Y", "6c", 0, 0, 0.3769], ["Rh", "6c", 0, 0, 0.2507], ["Pt", "3a", 0, 0, 0]], "relaxed_in": "r²SCAN", "starting_structure": "a calculated one from the Alexandria database"}, "values": {"unscreened_plasma_energy_of_free_electrons_eV": 4.01, "least_unscreened_plasma_energy_over_polarisations_eV": 3.84, "polarisation_of_plasmon_and_onset": "none, as they are those of the mean ε", "lowest_plasmon_eV": 11.03, "interband_onset_eV": null, "reflectance_percent": {"450 nm": 40, "550 nm": 55, "633 nm": 56, "650 nm": 55}, "permittivity_at_633_nm": {"ε1": -2.7, "ε2": 19}, "interband_ε2": {"0.5 eV": 52, "0.75 eV": 38, "1 eV": 28, "1.25 eV": 23, "1.5 eV": 21, "2 eV": 18, "3 eV": 8.7, "5 eV": 10}, "plasmonic_quality_−ε1/ε2_at_633_nm": 0.14, "colour_CIELAB": {"L*": 78, "a*": -1, "b*": 14, "C*": 14}, "sunlight_absorbed_by_an_opaque_piece_percent": 44, "daylight_through_a_10_nm_film_percent": 32, "width_of_hyperbolic_range_eV": 0.0, "absorption_of_a_small_sphere_in_water_um2_per_um3": {"400 to 700 nm": 22, "700 to 1350 nm": 6.4}, "mean_interband_ε2_from_800_to_2500_nm": 31}, "ground_state": {"method": "r²SCAN", "program": "dft", "energy_above_hull_meV_per_atom": 39, "magnetic_order": "none"}, "notes_on_the_results": {"notes": ["The free electrons' plasma energy is 4.01 eV (4.1 across c and 3.8 along c). The mean ε₁ first rises through zero at 2.76 eV, but with an ε₂ of 8.5 that is too damped to count as a plasmon. The lowest zero that is sharp, or has little loss, is the plasmon at 11.03 eV.", "Up to 8 eV, the mean ε₂ of the transitions between bands has a local peak of 11 at 5.2 eV. It is already over 1 at 0.3 eV, the lowest energy that is looked at, so no onset is given. A clear window, in which it stays under 1 just above the plasmon, is looked for only where the plasmon lies under 5 eV.", "At 633 nm, depending on the polarisation, it reflects 56% across c and 54% along c, a contrast of 2 points.", "The absorption of a small sphere of it in water has no strong, clear peak between 0.5 and 5 eV. The sphere's plasmon needs ε₁ near −3.5 and a small ε₂.", "From 1.78 eV to 1.84 eV, ε₁ is negative for one polarisation and positive for another. But to count as hyperbolic it has to be larger in size than ε₂ in both, and no such range is 0.05 eV wide. Within that stretch it comes nearest at 1.80 eV, where ε is 0.11 + 19i across c and −3.6 + 16i along c."]}, "run_times": {"this_property": ["r²SCAN single point with independent-particle optics (7 atoms, 392 k-points, 130 bands, k·p interpolation between the k-points): 84 s on 4 vCPUs (AMD EPYC)."]}}